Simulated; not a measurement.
{"formula": "ScTiCuGa", "space_group": "F-43m", "property": "plasma frequency and Fermi velocity", "method": {"name": "r²SCAN", "program": "The DFT code and BoltzTraP2 26.3.1", "known_error": "In our tests on 28 metals, its plasma frequencies missed the measured ones by 13% in the median and were mostly too high, most of all in the magnets Fe and FeSn, at 1.7 and 2.6 times the measured."}, "notes": ["BoltzTraP2 interpolated the bands from 2431 irreducible k-points. The sums over the Fermi surface are at 300 K, without spin–orbit coupling, averaged over magnetic domains. The plasma frequency is Drude's, unscreened. All electrons are taken to have one mean free path λ, which isn't calculated. Correlations that make electrons heavier are left out.", "These are the figures of the magnetic order that is given, and can change much with that order.", "The remaining notes are on the crystal's structure and ground state.", "r²SCAN can give a metal moments that are too large, or that the real one lacks, and can choose the wrong order."], "caution": "The crystal's structure or ground state is in some doubt; see the notes after the results.", "structure": {"cell": {"a": 6.417}, "sites": [["Sc", "4a", 0, 0, 0], ["Ti", "4b", 0.5, 0.5, 0.5], ["Cu", "4c", 0.25, 0.25, 0.25], ["Ga", "4d", 0.75, 0.75, 0.75]], "relaxed_in": "r²SCAN", "starting_structure": "a calculated one from the Open Quantum Materials Database"}, "values": {"plasma_frequency_eV": 1.51, "rms_fermi_velocity_1e5_m_per_s": 2.41, "resistivity_times_mean_free_path_1e-16_ohm_m2": 57.0}, "ground_state": {"method": "r²SCAN", "program": "dft", "energy_above_hull_meV_per_atom": 80, "magnetic_order": "antiferromagnetic"}, "notes_on_the_results": {"notes": ["On their own k-mesh, these sums have 0.25 states per eV and atom at the Fermi level.", "The remaining notes are on the crystal's structure and ground state.", "In its magnetic order, a distortion strains the crystal by up to 1.4%, which is averaged out in the structure that is given."]}, "run_times": {"this_property": ["r²SCAN single point with band energies, 12 runs (8 atoms, 1,728 k-points, spin-polarised): from 18 s (bands at 63 k-points) to 96 s (bands at 810 k-points) on 16 vCPUs, summing to 11 min.", "BoltzTraP2, band interpolation and Boltzmann transport, 5 runs (8 atoms, 12 bands): from 4 s (160 irreducible k-points) to 50 s (2,431 irreducible k-points) on 4 vCPUs (AMD EPYC), summing to 73 s.", "Together these used 3.0 vCPU-hours."]}}